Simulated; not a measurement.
{"formula": "AuTeI", "space_group": "P2_1/c", "property": "relaxed structure and ground state", "method": {"name": "r²SCAN+rVV10", "program": "dft", "spin_orbit_shift_from": {"band gap": "r²SCAN+rVV10+SOC", "formation energy": "r²SCAN+rVV10+SOC"}, "in_general": "The crystal is relaxed with density functional theory in a plane-wave PAW code, using r²SCAN+rVV10, with spin. That is r²SCAN, a meta-GGA functional, with the nonlocal rVV10 term for dispersion forces. DFT starts from a learned potential's guess (PET-MAD or PET-OMat) where that lies near the starting structure, and from the starting structure too where the guess goes far. A few collinear magnetic orders are tried wherever a moment survives, and the relaxation keeps the starting symmetry unless such an order lowers it. All this is at 0 K, for perfectly ordered crystals, without zero-point energy, spin–orbit coupling or a Hubbard U."}, "structure": {"cell": {"a": 7.282, "b": 7.672, "c": 7.309, "beta": 105.5}, "sites": [["Au", "4e", 0.0312, 0.1372, 0.2663], ["Te", "4e", 0.1764, 0.634, 0.9862], ["I", "4e", 0.3214, 0.0899, 0.1063]], "relaxed_in": "r²SCAN+rVV10", "starting_structure": "a measured one from the Crystallography Open Database", "before_relaxation": {"space_group": "P2_1/c", "cell": {"a": 7.313, "b": 7.624, "c": 7.255, "beta": 106.26}, "sites": [["Au", "4e", 0.0346, 0.1395, 0.263], ["Te", "4e", 0.172, 0.6301, 0.991], ["I", "4e", 0.3242, 0.0857, 0.1108]]}}, "values": {"volume_Å3_per_atom": 32.79, "density_g_per_cm3": 7.62, "formation_energy_eV_per_atom": -0.126, "cohesive_energy_eV_per_atom": 2.72, "band_gap_eV": 1.05, "least_direct_gap_eV": 1.12, "formation_energy_with_spin_orbit_eV_per_atom": -0.119, "band_gap_with_spin_orbit_eV": 0.87, "magnetic_order": "none"}, "measured": ["Measured at an unlisted temperature: a = 7.313 Å, b = 7.624 Å, c = 7.255 Å and β = 106.26° (Fenner and Mootz, Journal of Solid State Chemistry, 1978; COD 1510182). The relaxed volume is 1.3% larger. In the measured cell, the relaxed fractional coordinates put every atom within 0.07 Å of its measured place."], "notes_on_the_results": {"notes": ["Relaxed AuTeI: space group P2_1/c, 12 atoms in the primitive cell, 32.79 Å³ per atom, 7.62 g/cm³", "Neighbours: Au has 3 Te (1 at 2.65, 1 at 2.67 and 1 at 2.70 Å) and 3 I (1 at 2.70, 1 at 3.50 and 1 at 3.65 Å) [AuTe₃I square, angles 78 to 99°]. Te has 3 Au (1 at 2.65, 1 at 2.67 and 1 at 2.70 Å). I has 3 Au (1 at 2.70, 1 at 3.50 and 1 at 3.65 Å). The shortest Au–Au distance is 3.86 Å.", "The strongest bonds, judged by their lengths, form layers, and the shortest contact between those is I–I at 3.64 Å.", "DFT ends in this structure both from the starting structure and from a learned potential's guess.", "Formation energy: −0.126 eV per atom, from fcc Au (space group Fm-3m), trigonal Te (space group P3_121) and solid I₂ (space group Cmce).", "Magnetism: no moments survive from a start with parallel spins.", "Band gap (r²SCAN+rVV10): 1.05 eV, indirect, from a point near k = (0.17, 0, 0.17) to a point near k = (0, 0.4, 0). The least direct gap is 1.12 eV, at a point near k = (0.03, 0.39, 0.08). Here k is in the reciprocal axes of the conventional cell.", "Band gap in r²SCAN+rVV10, with spin–orbit coupling: 0.87 eV, against 1.05 eV without it. With it the least direct gap is 0.99 eV.", "In r²SCAN+rVV10 the coupling raises the formation energy by 0.007 eV per atom, to −0.119."]}, "run_times": {"this_calculation": ["r²SCAN+rVV10 single point, 3 runs (12 atoms): from 15 s (3×3×3 k-mesh, spin-polarised) to 24 s (16 k-points) on 4 vCPUs, summing to 55 s.", "r²SCAN+rVV10 relaxation, 2 runs (12 atoms): 11 s (5×5×5 k-mesh, 4 steps) and 19 s (3×3×3 k-mesh, 10 steps) on 16 vCPUs.", "r²SCAN+rVV10 relaxation, 2 runs (12 atoms, 16 k-points): 10 s (4 steps) and 14 s (6 steps) on 4 vCPUs (AMD EPYC).", "r²SCAN+rVV10 single point with band energies, 3 runs (12 atoms, 30 k-points): from 13 s (bands at 74 k-points) to 21 s (bands at 45 k-points) on 16 vCPUs (Intel Xeon), summing to 47 s.", "r²SCAN+rVV10+SOC single point with band energies, 2 runs (12 atoms, 16 k-points): 10 s (with a search for the band edges over many further k-points) and 12 s (bands at 16 k-points) on 16 vCPUs (AMD EPYC).", "Together these used 32 vCPU-minutes."]}}